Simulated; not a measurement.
{"formula": "Hg0.636Mg0.364S", "space_group": "F-43m", "property": "random alloy", "of": {"alloy": "Hg1-xMgxS", "x": 0.364}, "method": {"name": "r²SCAN+rVV10 on a special quasirandom cell of 110 atoms, at 0 K and without the entropy of mixing; the gap is HSE06's without spin–orbit coupling, self-consistent on one k-point, plus what a dense mesh adds in the end members, and with degenerate band edges averaged", "program": "The DFT code, and icet 4.0 for the arrangement", "known_error": "In our tests on 14 alloys of tetrahedral semiconductors, the gap (with spin–orbit coupling, where that was calculated) was on average 0.2 eV narrower than the measured one (mostly at low temperature); outside the nitrides the bowing was on average 0.1 eV off, and usually too small; and six alloys' interaction parameters lay on average 0.03 eV from those fitted to phase diagrams, usually above."}, "notes": ["The distances are means over each shared site's 4 nearest atoms.", "The formation energy is relative to hcp Mg, solid Hg and orthorhombic S₈."], "structure": {"cell": {"a": 5.8}, "sites": [[{"Hg": 0.636, "Mg": 0.364}, "4a", 0, 0, 0], ["S", "4c", 0.25, 0.25, 0.25]], "relaxed_in": "r²SCAN+rVV10", "starting_structure": "one between the relaxed HgS and MgS, both begun in the structure of HgS, which is a measured one from the Crystallography Open Database"}, "values": {"band_gap_eV": 1.55, "band_gap_with_spin_orbit_eV": 1.49, "gap_type": "direct", "valence_top_at": "Γ", "conduction_bottom_at": "Γ", "bowing_at_this_x_eV": 1.54, "end_members_gaps_in_this_structure_eV": {"HgS": 0.39, "MgS": 4.57}, "mixing_energy_meV_per_atom": 6.6, "interaction_parameter_eV_per_shared_site": 0.057, "formation_energy_eV_per_atom": -0.717, "density_g_per_cm3": 5.74, "volume_Å3_per_atom": 24.39, "volume_above_vegards_law_percent": -0.3, "mean_nearest_neighbour_distances_Å": {"Hg–S": 2.55, "Mg–S": 2.45}}, "ground_state": {"method": "r²SCAN+rVV10", "program": "dft", "energy_above_hull_meV_per_atom": 55}, "notes_on_the_results": {"notes": ["The gap with spin–orbit coupling is HSE06's, less the 0.06 eV that the coupling takes from r²SCAN+rVV10's gap in this cell.", "Among measured and predicted phases the hull is of HgS (P3_221) and MgS (Fm-3m), and lies 48 meV per atom below the end members in this structure, from which the mixing energy is taken.", "The structure is the supercell's average, in HgS's symmetry, and the atoms lie up to 0.16 Å from its sites. A learned potential took the relaxation's first steps, and DFT finished it."]}, "run_times": {"this_property": ["r²SCAN+rVV10 single point, 4 runs (2 atoms): from 3 s (6×6×6 k-mesh, spin-polarised) to 6 s (1,024 k-points, spin-polarised, light settings) on 4 vCPUs (AMD EPYC), summing to 18 s.", "r²SCAN+rVV10 relaxation, 2 runs (2 atoms, 4 steps): 6 s (16×16×16 k-mesh) and 7 s (12×12×12 k-mesh) on 4 vCPUs (AMD EPYC).", "r²SCAN+rVV10 single point with band energies, 3 runs (2 atoms, 1,024 k-points): from 5 s (bands at 145 k-points) to 5 s (bands at 2 k-points) on 4 vCPUs (AMD EPYC), summing to 15 s.", "r²SCAN+rVV10 single point with density of states (2 atoms, 14×14×14 k-mesh): 4 s on 4 vCPUs (AMD EPYC).", "r²SCAN+rVV10+SOC single point with density of states (2 atoms, 14×14×14 k-mesh): 7 s on 16 vCPUs (AMD EPYC).", "r²SCAN+rVV10+SOC single point with band energies, 2 runs (2 atoms, 14×14×14 k-mesh): 7 s (with a search for the band edges over many further k-points) and 8 s (bands at 7 k-points) on 4 vCPUs (AMD EPYC).", "The learned potential PET-MAD, first guess at the structure, which DFT may not use (2 atoms): 10 s on 4 vCPUs (Intel Xeon).", "r²SCAN+rVV10 single point, 5 runs (2 atoms): from 4 s (1,024 k-points) to 11 s (440 k-points) on 4 vCPUs (Intel Xeon), summing to 35 s.", "r²SCAN+rVV10 relaxation, 3 runs (2 atoms): from 5 s (5×5×5 k-mesh, 2 steps) to 7 s (5×5×5 k-mesh, 5 steps) on 4 vCPUs (Intel Xeon), summing to 19 s.", "r²SCAN+rVV10 relaxation (110 atoms, 2×2×2 k-mesh, 4 steps): 3.1 min on 16 vCPUs (Intel Xeon).", "r²SCAN+rVV10 single point with band energies, 4 runs (2 atoms): from 3 s (6×6×6 k-mesh, bands at 9 k-points) to 6 s (55 k-points, bands at 2 k-points) on 4 vCPUs (Intel Xeon), summing to 19 s.", "r²SCAN+rVV10 single point with band energies (110 atoms, 1 k-point, bands at 1 k-point): 31 s on 16 vCPUs (Intel Xeon).", "The learned potential PET-MAD, relaxations of the shaken end members, with the choice of their supercell (110 atoms): 61 s on 4 vCPUs (AMD EPYC).", "HSE06 single point with band energies, 4 runs (2 atoms, bands at 2 k-points): from 5 s (5×5×5 k-mesh) to 16 s (55 k-points) on 16 vCPUs (Intel Xeon), summing to 38 s.", "icet and the learned potential PET-MAD, search for a special quasirandom structure, and its relaxation to start DFT from (110 atoms): 56 s on 4 vCPUs (AMD EPYC).", "r²SCAN+rVV10+SOC single point with band energies, 2 runs (2 atoms, 55 k-points, bands at 2 k-points): 8 to 10 s each on 4 vCPUs (Intel Xeon).", "r²SCAN+rVV10+SOC single point with band energies (110 atoms, 1 k-point, bands at 1 k-point): 2.5 min on 16 vCPUs (Intel Xeon).", "HSE06 single point with unfolded bands (110 atoms, 1 k-point, bands at 1 k-point): 31 min on 32 vCPUs (Intel Xeon).", "Together these used 19 vCPU-hours.", "Of these, the runs added for a random alloy's supercell (methods run: r²SCAN+rVV10, a learned potential, HSE06, r²SCAN+rVV10+SOC) used 19 vCPU-hours.", "A calculation may also rest on runs that weren't added for it.", "Its runs, timed or not, include those on its pure end members."]}}